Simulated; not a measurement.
{"formula": "Sc5Ga2", "space_group": "Ibam", "property": "magnetic ground state among collinear orders", "method": {"name": "r²SCAN", "program": "dft", "known_error": "On metals with no moment on V to Ni or in an f shell in our tests, it told rightly whether a magnet has a net moment or is an antiferromagnet in 4 of 7, gave moments to 7 of 18 that have no magnetic order, and made weak magnets' moments several times too large. Its competing phases and elements may have used any of our builds. Put on one zero, their energies agreed within 0.13 meV per atom in nine of ten, but about one magnetic run in fifty ended in another state."}, "notes": ["The moments are spins alone, and a site's is that within a sphere whose radius is about 0.4 of its atom's shortest bond.", "A label such as Sc1 counts that element's sites, in the structure's order.", "The polarisation is averaged over about 0.1 eV."], "caution": "Some of these results are doubtful; see the notes after them.", "values": {"magnetic_order": "ferromagnetic", "kind_of_order_is_decided_in_this_method": false, "net_moment_μB_per_formula_unit": 2.48, "magnetisation_T": 0.19, "site_moments_μB": {"Sc1": 0.39, "Sc2": 0.24, "Sc3": 0.31, "Ga": -0.05}, "spin_polarisation_at_fermi_level_percent": 26, "list_of_orders": [{"order": "parallel spins", "energy_meV_per_magnetic_atom": 0}, {"order": "spins opposed in all of the Sc2–Sc3 pairs at 3.15 Å, all of the Sc2–Sc2 pairs at 3.70 Å, none of the Sc3–Sc3 pairs at 3.74 Å and all at 5.62 Å", "energy_meV_per_magnetic_atom": 1.3}, {"order": "spins opposed in all of the Sc3–Sc3 pairs at 3.74 Å and all at 5.62 Å (0.2 μB on only 2/5 of the Sc)", "energy_meV_per_magnetic_atom": 10.5}]}, "structure": {"cell": {"a": 7.325, "b": 13.664, "c": 5.995}, "sites": [["Sc", "4a", 0, 0, 0.25], ["Sc", "8g", 0, 0.2305, 0.25], ["Sc", "8j", 0.1532, 0.416, 0], ["Ga", "8j", 0.227, 0.6246, 0]], "relaxed_in": "r²SCAN", "starting_structure": "a calculated one from the Alexandria database"}, "ground_state": {"method": "r²SCAN", "program": "dft", "energy_above_hull_meV_per_atom": 66}, "notes_on_the_results": {"notes": ["By their coarse meshes of k-points, the list's energies can be several meV off.", "The magnetic order is undecided, since the lowest states are too close to rank with confidence. One of them has opposed spins and no net moment, and the values are for another. DFT often gives a metal weak moments that the real one lacks, so this one's may not be real.", "No state is clearly lower than this one, of those found from 18 collinear starts. The list's distances and energies, per Sc, are from rougher runs with fewer k-points, on the structure relaxed from parallel spins. With the two compared states relaxed and with the full k-points, the best other state lies 0.2 meV per Sc lower. That is so slight that parallel spins are shown by convention. The list leaves out further states, from +12.4 up."]}}